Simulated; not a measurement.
{"formula": "BaPdSb", "space_group": "I4_1md", "property": "relaxed structure and formation energy", "method": {"name": "r²SCAN+rVV10", "program": "dft"}, "notes": ["A learned potential took the relaxation's first steps, and DFT finished it. No distortion of lower symmetry was looked for, except any that an order of spins or orbitals brings, so the crystal may be unstable against one.", "The values with spin–orbit coupling rest on a further run, with no atom moved. All the others leave it out.", "The hull is built from a list of measured and predicted phases of these elements, in the same method. Most of those were relaxed by a learned potential and then loosely by DFT, which in a few left the potential's cell as it was.", "In our tests the cohesive energies of 22 transition metals missed by 0.4 eV per atom on average, and a compound carries its elements' errors in proportion.", "The states at the Fermi level are averaged over about 0.1 eV.", "The formation energy is relative to bcc Ba, fcc Pd (ferromagnetic in r²SCAN+rVV10, unlike the real metal; the moments lower that metal by about 10 meV per Pd atom) and rhombohedral Sb."], "caution": "Some of these results are doubtful; see the notes after them.", "structure": {"cell": {"a": 4.684, "c": 15.947}, "sites": [["Ba", "4a", 0, 0, 0], ["Pd", "4a", 0, 0, 0.4143], ["Sb", "4a", 0, 0, 0.5817]], "relaxed_in": "r²SCAN+rVV10", "before_relaxation": {"source": "a calculated one from the Alexandria database", "space_group": "I4_1md", "cell": {"a": 4.74, "c": 16.122}, "sites": [["Ba", "4a", 0, 0, 0], ["Pd", "4a", 0, 0, 0.4147], ["Sb", "4a", 0, 0, 0.5819]]}}, "values": {"formation_energy_eV_per_atom": -1.016, "energy_above_hull_meV_per_atom": 0, "cohesive_energy_eV_per_atom": 4.17, "band_gap_eV": 0.0, "states_at_fermi_level_per_eV_per_atom": 0.53, "unenhanced_sommerfeld_coefficient_mJ_per_K2_per_mol_of_atoms": 1.24, "density_g_per_cm3": 6.94, "volume_Å3_per_atom": 29.16, "magnetic_order": "none", "formation_energy_with_spin_orbit_eV_per_atom": -1.016, "band_gap_with_spin_orbit_eV": 0.0, "states_at_fermi_level_with_spin_orbit_per_eV_per_atom": 0.53, "dimensions_of_bonding": 3, "is_polar": true, "nearest_neighbours_Å": {"Pd–Sb": 2.67, "Ba–Pd": 3.51}, "neighbours": {"Ba": "6 Pd (2 at 3.51 and 4 at 3.58 Å) and 6 Sb at 3.56 Å", "Pd": "3 Sb (1 at 2.67 and 2 at 2.69 Å) and 6 Ba (2 at 3.51 and 4 at 3.58 Å)", "Sb": "3 Pd (1 at 2.67 and 2 at 2.69 Å) and 6 Ba at 3.56 Å"}, "lowest_mixture_of_other_formulas": [{"formula": "Ba3Pd4Sb4", "space_group": "C2/m", "share_of_atoms": 0.524, "formation_energy_eV_per_atom": -0.958, "structure_is_from": "Alexandria"}, {"formula": "Ba3PdSb2", "space_group": "Pnma", "share_of_atoms": 0.286, "formation_energy_eV_per_atom": -1.168, "structure_is_from": "Alexandria"}, {"formula": "BaPd2Sb", "space_group": "Pnma", "share_of_atoms": 0.191, "formation_energy_eV_per_atom": -0.827, "structure_is_from": "Alexandria"}], "energy_above_that_mixture_meV_per_atom": -24}, "notes_on_the_results": {"notes": ["Another structure of this formula, one built by analogy with a form of BaPtSb, in space group P-6m2, lies 3 meV per atom below the crystal, which counts as a tie, and has nearly the same volume.", "No lower state came from starting with parallel or opposed spins."], "on_the_method": {"known_error": "On compounds with a large volume per atom in our tests, it missed measured formation enthalpies by 0.06 eV per atom and volumes by 1.7% on average. Its competing phases and elements may have used any of our builds. Put on one zero, their energies agreed within 0.13 meV per atom in nine of ten, but about one magnetic run in fifty ended in another state."}}, "run_times": {"relaxation_and_ground_state": ["The learned potential PET-MAD, first guess at the structure, which DFT may not use (6 atoms): 13 s on 4 vCPUs (AMD EPYC).", "r²SCAN+rVV10 single point, 8 runs (6 atoms): from 12 s (256 k-points, light settings) to 46 s (243 k-points, spin-polarised, light settings) on 4 vCPUs, summing to 3.1 min.", "r²SCAN+rVV10 single point, 2 runs (spin-polarised, light settings): 14 s (12 atoms, 128 k-points) and 28 s (24 atoms, 64 k-points) on 16 vCPUs.", "r²SCAN+rVV10 relaxation (6 atoms, 243 k-points, 5 steps): 15 s on 4 vCPUs (Intel Xeon).", "r²SCAN+rVV10 single point with band energies (6 atoms, 243 k-points, bands at 128 k-points): 10 s on 16 vCPUs (AMD EPYC).", "r²SCAN+rVV10 single point with density of states (6 atoms, 147 k-points, 1,176-point k-mesh for the density of states): 25 s on 4 vCPUs (AMD EPYC).", "r²SCAN+rVV10+SOC single point with density of states (6 atoms, 147 k-points, 1,176-point k-mesh for the density of states): 14 s on 16 vCPUs (AMD EPYC).", "Together these used 34 vCPU-minutes."]}}